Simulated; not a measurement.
{"formula": "LiNbO2", "space_group": "P6_3/mmc", "property": "dielectric response", "method": {"name": "r²SCAN perturbation theory, at 0 K", "program": "dft", "known_error": "In our tests against measurements, in r²SCAN, electronic permittivities over 5, in transition metals' compounds, were typically 16% too high (12 crystals), and static ones under 20 in those compounds were 13% off (10, mostly measured at room temperature)."}, "notes": ["The indices and the reflectance, at normal incidence, hold well below the gap and above the vibrations, and the polarisability is by Clausius and Mossotti's relation. A single permittivity is a mean over directions, and the single index and the reflectance follow from the mean electronic permittivity. The principal indices are listed lowest first, and the birefringence is their spread.", "Tensors have x along a and y in the plane of a and b, and a Born tensor is that of the atom at its site's listed position, with a row for each direction of the field.", "The listed frequencies are harmonic, at Γ and transverse, with each degenerate set given once. Stability away from Γ wasn't calculated.", "The remaining notes are on the crystal's structure and ground state.", "The gap in r²SCAN is typically 20 to 30% too narrow, by our tests."], "values": {"static_permittivity": 14.8, "electronic_permittivity": 8.26, "ionic_permittivity": 6.53, "refractive_index": 2.87, "principal_refractive_indices": [1.907, 3.252, 3.252], "birefringence": 1.345, "reflectance_below_the_gap": 0.234, "electronic_polarisability_Å3_per_formula_unit": 6.43, "static_permittivity_tensor": [[17.8, 0, 0], [0, 17.8, 0], [0, 0, 8.83]], "electronic_permittivity_tensor": [[10.6, 0, 0], [0, 10.6, 0], [0, 0, 3.64]], "born_charges_e": [{"site": "Li", "mean": 1.31, "tensor": [[1.11, 0, 0], [0, 1.11, 0], [0, 0, 1.71]]}, {"site": "Nb", "mean": 2.35, "tensor": [[2.76, 0, 0], [0, 2.76, 0], [0, 0, 1.53]]}, {"site": "O", "mean": -1.83, "tensor": [[-1.93, 0, 0], [0, -1.93, 0], [0, 0, -1.62]]}], "infrared_active_frequencies_cm-1": [227, 413, 444, 630], "permittivity_that_each_adds": [2.2, 1.56, 2.6, 0.17], "other_optical_frequencies_cm-1": [71, 145, 218, 413, 418, 448, 500, 643, 689, 715], "highest_polar_longitudinal_frequency_cm-1": 733}, "structure": {"cell": {"a": 2.903, "c": 10.436}, "sites": [["Li", "2a", 0, 0, 0], ["Nb", "2c", "1/3", "2/3", 0.25], ["O", "4f", "1/3", "2/3", 0.6232]], "relaxed_in": "r²SCAN", "starting_structure": "a measured one from the Crystallography Open Database"}, "ground_state": {"method": "r²SCAN", "program": "dft", "energy_above_hull_meV_per_atom": 0, "magnetic_order": "none"}, "notes_on_the_results": {"notes": ["Of the 6.53 that the ions add to the mean permittivity, 2.60 comes from the vibration at 444 cm⁻¹ (kinetic energy 76% O and 24% Nb), 2.20 from that at 227 cm⁻¹ (94% Li) and 1.56 from that at 413 cm⁻¹ (89% Li and 10% O). The polar vibrations' mean frequency, weighted by what each adds and taken over inverse squares, is 316 cm⁻¹.", "The lowest optical vibration's kinetic energy is 77% Nb and 23% O, and the highest one's 79% O and 21% Nb.", "The structure's symmetry forbids piezoelectricity."]}, "run_times": {"this_property": ["r²SCAN DFPT Γ-point phonons, permittivity and Born charges with their ground state (8 atoms, 243 k-points, 400-point k-mesh for the field's response in a reduced basis): 27 s on 16 vCPUs (AMD EPYC)."]}}